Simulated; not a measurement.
{"formula": "EuIrP", "space_group": "P2_13", "property": "Mössbauer parameters", "of": {"nucleus": "193Ir"}, "method": {"name": "r²SCAN", "program": "dft", "known_error": "These runs use the DFT code's usual PAW data, as the ground state did."}, "notes": ["The hyperfine field rests on the calculated magnetic order, leaves out its orbital and dipolar parts, which can be as large, and isn't given as a value. It has hardly been tested at this nucleus, and may be several times off.", "Spin–orbit coupling is left out, which can move the gradients at and beside Eu and Ir. In our tests it moved some heavy elements' by next to nothing, and Bi's in Bi₂Se₃ by over half.", "The gradients are those of the magnetic state, whose order, uneven filling of the orbitals or slight distortion can give a site a gradient or an asymmetry that the structure's symmetry forbids.", "The remaining notes are on the crystal's structure and ground state.", "r²SCAN puts Eu's filled 4f levels too high, which narrows the gap of a compound of divalent Eu or closes it, and its volume can be 5% too small. It also binds trivalent Eu too weakly, by about 0.6 eV for each Eu atom beyond its usual error, in our test against measurement.", "r²SCAN can choose the wrong magnetic order in a metal."], "caution": "The crystal's structure or ground state is in some doubt; see the notes after the results.", "values": {"sites": {"Ir": {"isomer_shift_mm_per_s": 1.05, "quadrupole_splitting_mm_per_s": 5.27, "Vzz_1e21_V_per_m2": 34.2, "asymmetry": 0, "Vzz_axis": "along ⟨111⟩", "contact_hyperfine_field_T": null}}}, "structure": {"cell": {"a": 6.252}, "sites": [["Eu", "4a", 0.1114, 0.1114, 0.1114], ["Ir", "4a", 0.4147, 0.4147, 0.4147], ["P", "4a", 0.8323, 0.8323, 0.8323]], "relaxed_in": "r²SCAN", "starting_structure": "a calculated one from the Materials Project"}, "ground_state": {"method": "r²SCAN", "program": "dft", "energy_above_hull_meV_per_atom": 0, "magnetic_order": "ferromagnetic", "kind_of_order_is_decided_in_this_method": false}, "notes_on_the_results": {"notes": ["The parameters are for atoms at rest. Velocities are for the γ ray of 73 keV. The splitting has the sign of eQVzz, for the ground level's tabulated quadrupole moment Q of +751 mb (Stone, IAEA, INDC(NDS)-0833, 2021).", "At Ir the calculation gives a contact hyperfine field of −30.0 T, counted as positive along the crystal's net spin moment.", "By Löwdin's projections in the DFT code, Ir's d orbitals hold 8.13 electrons, and dxy + dx²−y² − (dxz + dyz)/2 − dz² is −0.36, with z along the axis of Vzz. These counts move charge from anions to cations, so they compare only between sites with like neighbours, and to about 0.03 electron. A positive imbalance makes Vzz more positive, but uneven p orbitals, which aren't counted, often outweigh it.", "The isomer shift is against Ir metal, from the density at the nucleus by a straight line that is fitted to the measured shifts of 7 sites. So few sites make the known error itself unsure, and five of them are complex ions, which we calculated in salts of our own choice.", "The remaining notes are on the crystal's structure and ground state.", "The magnetic order is undecided, since the lowest states are too close to rank with confidence."]}, "run_times": {"this_property": ["r²SCAN single point with electric field gradients (12 atoms, 864 k-points, spin-polarised): 7.4 min on 4 vCPUs (Intel Xeon).", "r²SCAN single point with electric field gradients on a coarser k-mesh as a check (12 atoms, 432 k-points, spin-polarised): 2.1 min on 4 vCPUs (Intel Xeon).", "r²SCAN single point (12 atoms, 432 k-points, spin-polarised): 47 s on 16 vCPUs (AMD EPYC).", "Together these used 50 vCPU-minutes."]}}